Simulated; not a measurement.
{"film": "amorphous Ga–Zn oxide (Ga:Zn = 1:2)", "defect": "one H in an oxygen vacancy", "method": "Plane-wave PAW DFT in VASP 6.6.1, with the potentials In_d, Ga_d_GW, Zn, O and H, at 450 eV, in a periodic amorphous cell of about 72 metal atoms, made self-consistent at the one k-point (¼, ¼, ¼). Each run begins with a rough one in PBEsol, which in a charged cell gives a BRMIX warning, as it starts from neutral atoms. Every run is a single point at a structure that r²SCAN relaxed in our DFT code, in a cell that a learned potential had quenched. A defect's structure is a minimum from a search about one site. It needn't be the lowest there, nor its charge the stable one. The cell has one defect for about 100 O, and a uniform background cancels any charge. Its O are matched to the perfect film's by the least movement, which also names any vacant site, and a distance from the defect is from the nearest of that site and its H. r²SCAN and LAK are meta-GGAs, and HSE06 is a screened hybrid. A quadrupole coupling, as NMR sees it, is C_Q = eQV_zz/h, where V_zz is the largest principal value in size of the electric field gradient at the nucleus, with the atoms at rest and no spin. η is that tensor's asymmetry, from 0 to 1, and near 1 the sign of C_Q means little. Q is 2.85783 for ²H, −25.58 for ¹⁷O, 772 for ¹¹⁵In, 107 for ⁷¹Ga and 122 for ⁶⁷Zn, in mb (Pyykkö, Mol. Phys. 116, 1328, 2018), the last good to 8%. The cores are frozen, so their polarisation is left out. The atoms described are any H, any hydroxyl's O, the nearest metal to any H on metal and, where electrons are trapped, the nearby metal or pair of metals whose spheres gain most s electrons in r²SCAN. Beside an H, those must also match the metals that hold the electrons in our DFT code. If that leaves no O or no metal, the most changed one is added, which is that within 4 Å whose 1s level the defect moves most, up or down. In, Ga and Zn count as bonded to O within 2.65, 2.35 and 2.5 Å, and to H within 2.45, 2.2 and 2.25, and H to O within 1.3.", "film's_making": "The film is modelled by 7 cubic, periodic and stoichiometric cells of 156 atoms, with no surface and no hydrogen of their own. A learned potential cooled each from a melt, at 30 K/ps from 1,900 to 700 K, at no pressure. Most compositions were cooled more slowly, but those like this one then tend to crystallise. 1 more of this film's cells was dropped for beginning to crystallise. r²SCAN relaxed the cells to zero pressure, though a cube keeps a shear stress of about 1 GPa, and aged them: it put a vacancy (neutral, and +2) or a proton at each O, or a hydride beside each metal atom, relaxed, undid that and relaxed again, and kept any form that was over 0.04 eV lower with no O–O or metal–metal bond. A wider search can still find lower ones. A sputtered or ALD film isn't made so, and its structure may differ.", "known_errors": "Against PySCF's r²SCAN with all electrons in 11 small molecules, the gradients at In, Ga and Zn were on average 10 to 12% too small with the usual potentials, and 2 to 4% with semicore ones, which free the next s and p shells. With either they were about 4% too small at O, and 3% too large at H. In four cells of amorphous InGaZnO₄, semicore potentials raised In's by 10%, Ga's by 9% and Zn's by 4%. No value here is corrected for that. In five defects' cells with the usual potentials, a cutoff of 600 eV or four k-points moved an element's in r²SCAN by under 1% on average. No larger cell was tried, and no second code has repeated a film.", "lab_check": "Against seven measured couplings of Zn, Ga and O in crystalline oxides and hydroxides, r²SCAN's median miss was 20%, which misses our bar of 15%, LAK's 20% and HSE06's 18%. r²SCAN's were 20 to 26% too small at three Ga, 43% at the one Zn, and up to 17% too large at three O. With semicore potentials, which we tried afterwards, its median miss was 18%. We found none at In or H, or in a film.", "series": "Quadrupole couplings: single H atoms in oxygen vacancies in amorphous Ga–Zn oxide (Ga:Zn = 1:2)", "cell": {"name": "cell 1, site 117", "atoms_with_no_defect": "Ga24 Zn48 O84", "side_Å": 12.56, "film's_density_g/cm³": 5.14}, "charge": "−1", "hydrogen_is": "H on metal", "metals_about_the_vacant_site_in_the_perfect_film": "Ga2Zn", "atoms_within_4_Å_of_the_defect_or_described_below,_by_their_numbers_in_this_cell,_xyz_in_Å": "the vacant site: -3.33 1.28 -1.22; H 155: 0.00 0.00 0.00; Ga 16: -0.99 -1.20 -0.03; Zn 55: -2.39 1.17 0.23; Ga 14: -4.70 1.70 -0.17; O 89: -1.57 1.28 -1.58; Zn 43: -2.53 -0.15 -2.49; Ga 17: 0.28 1.39 -1.80; Zn 68: -3.62 3.20 -2.63; O 146: 1.09 -0.33 -2.20; O 76: -4.55 3.50 -0.99; O 88: -1.09 1.85 1.50; O 74: 0.09 -2.65 0.31; O 140: -4.33 -0.02 -3.42; O 94: 1.56 -0.80 2.11; O 99: -2.45 -0.76 1.08; Zn 34: -5.47 -0.40 -1.95; O 153: -6.18 1.22 -1.24; Zn 27: 1.93 -2.03 0.70; O 85: 0.90 2.74 -0.67; Ga 9: 0.44 2.75 1.13; O 83: -2.28 -1.67 -1.28; O 109: -2.30 2.97 -3.99; Zn 42: 2.70 0.70 2.14; O 126: -5.61 1.89 1.45; Ga 13: 2.96 -0.58 -1.98; Zn 70: -3.78 4.51 0.47; Zn 35: -3.91 -2.01 0.39; Zn 33: 0.40 -1.07 3.59; Zn 54: -5.08 1.39 -4.55; O 152: 2.04 2.51 1.95; O 118: 3.36 -1.66 -0.52; O 96: -1.40 -0.40 -4.06; Ga 3: 0.23 -1.15 -3.65; O 145: -5.67 -1.70 -0.65; O 121: -4.98 3.27 -4.07; Zn 32: -1.13 1.45 -4.50", "about_this_form": ["A wider search in r²SCAN has since found a lower form at this site and charge.", "Its H is bonded as at charge +1, and metals nearby trap the two further electrons. Except in Ga-rich films with no In, such forms nearly always lie over their site's form at +1 in HSE06, even with the Fermi level at the conduction edge."], "nuclei": [{"nucleus": "²H of atom 155", "is": "an H on metal", "neighbours_(and_how_many_O_each_metal_has)": "Ga at 1.56 Å (3 O); nearest O at 2.47 and 2.56 Å", "C_Q_MHz": {"r²SCAN": 0.079, "LAK": 0.082, "HSE06": 0.08}, "η": {"r²SCAN": 0.06, "LAK": 0.06, "HSE06": 0.06}}, {"nucleus": "¹⁷O of atom 153", "is": "the most changed O within 4 Å", "neighbours_(and_how_many_O_each_metal_has)": "Ga at 1.86 Å (4 O), Ga at 1.89 Å (3 O), Zn at 1.91 Å (3 O)", "from_the_defect_Å": 2.85, "in_the_perfect_film": "Ga at 1.86 Å (4 O), Ga at 1.87 Å (4 O), Zn at 2.00 Å (4 O)", "moved_from_there_Å": 0.42, "in_the_perfect_film_in_r²SCAN": {"C_Q_MHz": 5.01, "η": 0.42}, "C_Q_MHz": {"r²SCAN": 4.05, "LAK": 3.81, "HSE06": 4.21}, "η": {"r²SCAN": 0.72, "LAK": 0.71, "HSE06": 0.72}}, {"nucleus": "⁷¹Ga of atom 16", "is": "the nearest metal to an H on metal", "neighbours": "O at 1.84, 1.86 and 1.89 Å; H at 1.56 Å; nearest metal Zn at 2.77 Å", "from_the_defect_Å": 1.56, "in_the_perfect_film": "O at 1.81, 1.85, 1.86 and 1.88 Å; nearest metal Zn at 2.65 Å", "moved_from_there_Å": 0.18, "in_the_perfect_film_in_r²SCAN": {"C_Q_MHz": 15.5, "η": 0.72}, "C_Q_MHz": {"r²SCAN": 25.1, "LAK": 25.0, "HSE06": 25.7}, "η": {"r²SCAN": 0.9, "LAK": 0.89, "HSE06": 0.89}}, {"nucleus": "⁷¹Ga of atom 14", "is": "a metal with a share of the trapped electrons", "neighbours": "O at 1.87, 1.89 and 1.99 Å; nearest metal Zn at 2.40 Å", "from_the_defect_Å": 1.77, "in_the_perfect_film": "O at 1.80, 1.86, 1.87 and 1.91 Å; nearest metal Zn at 2.82 Å", "moved_from_there_Å": 0.45, "s_electrons_gained_in_r²SCAN": 0.14, "in_the_perfect_film_in_r²SCAN": {"C_Q_MHz": 17.9, "η": 0.51}, "C_Q_MHz": {"r²SCAN": -27.5, "LAK": -28.9, "HSE06": -29.0}, "η": {"r²SCAN": 0.67, "LAK": 0.64, "HSE06": 0.65}}, {"nucleus": "⁶⁷Zn of atom 55", "is": "a metal with a share of the trapped electrons", "neighbours": "O at 1.94, 1.99 and 2.11 Å; nearest metal Ga at 2.40 Å", "from_the_defect_Å": 1.74, "in_the_perfect_film": "O at 1.87, 1.97, 2.00 and 2.05 Å; nearest metal Ga at 2.65 Å", "moved_from_there_Å": 0.45, "s_electrons_gained_in_r²SCAN": 0.06, "in_the_perfect_film_in_r²SCAN": {"C_Q_MHz": -22.7, "η": 0.23}, "C_Q_MHz": {"r²SCAN": 18.3, "LAK": 18.9, "HSE06": 18.9}, "η": {"r²SCAN": 0.81, "LAK": 0.83, "HSE06": 0.87}}], "other_atoms_within_4_Å": {"columns": "the atom (and its neighbours), its distance from the defect in Å, C_Q in MHz in the perfect film in r²SCAN, the same here in r²SCAN, LAK and HSE06, and η here in r²SCAN", "rows": ["O 89 (GaZn2, was Ga2Zn) 1.80 -5.49 3.81 3.57 3.89 0.96", "Zn 43 (4 O) 2.08 15.9 11.4 11.6 11.6 0.31", "Ga 17 (4 O, was 5 O) 2.29 -10.7 10.0 10.1 10.2 0.54", "Zn 68 (3 O, was 4 O) 2.40 35.8 46.5 47.2 47.3 0.60", "O 146 (Ga3) 2.47 5.33 6.20 5.88 6.37 0.09", "O 76 (GaZn3) 2.54 1.79 -2.82 -2.68 -2.90 0.34", "O 88 (GaZn2) 2.62 4.42 4.05 3.73 4.25 0.68", "O 74 (Ga2Zn) 2.67 4.88 4.13 3.88 4.31 0.42", "O 140 (GaZn3) 2.74 1.46 1.02 0.95 1.04 0.90", "O 94 (Zn3) 2.75 5.02 5.30 4.96 5.44 0.38", "O 99 (GaZn3) 2.78 -2.32 -1.72 -1.63 -1.84 0.43", "Zn 34 (3 O, was 4 O) 2.82 -12.2 54.9 55.8 55.5 0.32", "Zn 27 (4 O) 2.89 22.7 24.5 24.7 25.1 0.59", "O 85 (Ga3) 2.96 6.02 6.01 5.66 6.20 0.43", "Ga 9 (4 O) 3.00 -25.3 28.1 28.1 29.0 0.81", "O 83 (GaZn3) 3.10 -1.76 1.79 1.77 1.81 0.85", "O 109 (Zn4) 3.40 -1.83 -2.73 -2.67 -2.72 0.57", "Zn 42 (4 O) 3.51 -24.7 -23.2 -23.4 -24.4 0.80", "O 126 (Ga2Zn) 3.56 -4.53 3.53 3.20 3.80 0.41", "Ga 13 (4 O) 3.61 16.3 -11.4 -11.4 -12.0 0.81", "Zn 70 (4 O) 3.67 -21.4 -21.2 -21.4 -22.2 0.52", "Zn 35 (5 O) 3.71 19.8 -19.7 -20.2 -20.4 0.53", "Zn 33 (4 O) 3.77 36.8 35.9 36.6 37.0 0.60", "Zn 54 (4 O) 3.77 14.6 14.9 15.3 15.3 0.34", "O 152 (GaZn2, was GaZn3) 3.77 3.45 3.70 3.41 3.84 0.51", "O 118 (GaZn2) 3.78 4.88 5.31 4.94 5.50 0.16", "O 96 (GaZn2) 3.83 4.77 -2.41 -2.32 -2.52 0.75", "Ga 3 (4 O) 3.83 6.2 -7.0 -7.1 -7.3 0.09", "O 145 (Zn4) 3.83 3.82 2.53 2.45 2.56 0.29", "O 121 (Zn4) 3.84 -2.19 -1.93 -1.80 -2.03 0.19", "Zn 32 (4 O) 3.96 17.6 15.9 16.1 16.2 0.59"]}, "run_times": ["r²SCAN ground state, with core levels and field gradients, in VASP, 2 runs (156 atoms): 458 to 597 s each on 16 vCPUs (AMD EPYC).", "LAK ground state, with core levels and field gradients, in VASP (156 atoms): 560 s on 16 vCPUs (AMD EPYC).", "HSE06 ground state, with core levels and field gradients, in VASP (156 atoms): 2,851 s on 16 vCPUs (AMD EPYC)."]}